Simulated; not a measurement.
{"formula": "NaNd(SO4)2", "space_group": "P-1", "property": "electric field gradients and quadrupole couplings", "method": {"name": "r²SCAN", "program": "our DFT code", "known_error": "In our tests on 74 crystals, 83 quadrupole couplings of various elements lay typically 10% from the measured ones, and within 25% four times in five, though small ones can be far off."}, "notes": ["The gradients are for atoms at rest. Vzz is the tensor's principal value of largest size. A coupling is the size of eQVzz/h, for the isotope's tabulated quadrupole moment Q (Stone, IAEA, INDC(NDS)-0833, 2021). A site's number counts its element's sites in the structure's order.", "Any hyperfine field from the 4f moments of Nd is left out.", "The remaining notes are on the crystal's structure and ground state.", "Nd is calculated as trivalent, with its 4f electrons held in the core, so their moment and levels are left out. Its PAW file is pslibrary's, regenerated with an added f projector that was set by agreement with VASP.", "The gap in r²SCAN is usually too narrow, but the 4f levels that are left out, above all Pr's and Tb's, can really lie inside a wide gap, and make the real one narrower still."], "caution": "Some of these results are doubtful; see the notes after them.", "structure": {"cell": {"a": 6.313, "b": 6.952, "c": 7.123, "alpha": 99.05, "beta": 96.35, "gamma": 90.7}, "sites": [["Na", "2i", 0.0595, 0.193, 0.2876], ["Nd", "2i", 0.3618, 0.6947, 0.2048], ["S", "2i", 0.1323, 0.3177, 0.7856], ["S", "2i", 0.4361, 0.7873, 0.7144], ["O", "2i", 0.0023, 0.1608, 0.8406], ["O", "2i", 0.0175, 0.5268, 0.2494], ["O", "2i", 0.247, 0.2458, 0.621], ["O", "2i", 0.2856, 0.7927, 0.5404], ["O", "2i", 0.3026, 0.393, 0.9445], ["O", "2i", 0.3115, 0.794, 0.879], ["O", "2i", 0.4108, 0.0446, 0.2535], ["O", "2i", 0.4399, 0.391, 0.3126]], "relaxed_in": "r²SCAN", "starting_structure": "a measured one from the Crystallography Open Database"}, "values": {"sites": {"Na": {"Vzz_1e21_V_per_m2": 0.79, "asymmetry": 0.52, "Vzz_axis": "at 70° to its shortest bond (to O)", "isotope": "23Na", "quadrupole_coupling_size_MHz": 1.98, "highest_NQR_line_MHz": 1.03}, "Nd": {"Vzz_1e21_V_per_m2": null}, "S1": {"Vzz_1e21_V_per_m2": 1.57, "asymmetry": 0.77, "isotope": "33S", "quadrupole_coupling_size_MHz": 2.63, "highest_NQR_line_MHz": 1.44}, "S2": {"Vzz_1e21_V_per_m2": 0.65, "asymmetry": 0.96, "isotope": "33S", "quadrupole_coupling_size_MHz": 1.1, "highest_NQR_line_MHz": 0.628}, "O1": {"Vzz_1e21_V_per_m2": 12.8, "asymmetry": 0.04, "isotope": "17O", "quadrupole_coupling_size_MHz": 7.93, "highest_NQR_line_MHz": 2.38}, "O2": {"Vzz_1e21_V_per_m2": 12.8, "asymmetry": 0.06, "isotope": "17O", "quadrupole_coupling_size_MHz": 7.95, "highest_NQR_line_MHz": 2.38}, "O3": {"Vzz_1e21_V_per_m2": 12.6, "asymmetry": 0.2, "isotope": "17O", "quadrupole_coupling_size_MHz": 7.83, "highest_NQR_line_MHz": 2.33}, "O4": {"Vzz_1e21_V_per_m2": 13.6, "asymmetry": 0.21, "isotope": "17O", "quadrupole_coupling_size_MHz": 8.4, "highest_NQR_line_MHz": 2.5}, "O5": {"Vzz_1e21_V_per_m2": 13.2, "asymmetry": 0.18, "isotope": "17O", "quadrupole_coupling_size_MHz": 8.18, "highest_NQR_line_MHz": 2.44}, "O6": {"Vzz_1e21_V_per_m2": 13.8, "asymmetry": 0.15, "isotope": "17O", "quadrupole_coupling_size_MHz": 8.51, "highest_NQR_line_MHz": 2.54}, "O7": {"Vzz_1e21_V_per_m2": 13.8, "asymmetry": 0.12, "isotope": "17O", "quadrupole_coupling_size_MHz": 8.54, "highest_NQR_line_MHz": 2.55}, "O8": {"Vzz_1e21_V_per_m2": 13.9, "asymmetry": 0.13, "isotope": "17O", "quadrupole_coupling_size_MHz": 8.59, "highest_NQR_line_MHz": 2.57}}}, "ground_state": {"method": "r²SCAN", "program": "our DFT code", "energy_above_hull_meV_per_atom": 0, "magnetic_order_without_4f_moments": "none"}, "notes_on_the_results": {"notes": ["In 10²¹ V/m², Vzz comes out as −8.95 (asymmetry 0.98) at Nd. That isn't given as a value, since the 4f electrons are frozen as a round shell, which leaves out their own gradient.", "Where the asymmetry is near 1, Vzz's sign and axis say little."]}, "run_times": {"this_property": ["Our DFT code, r²SCAN single point with electric field gradients (24 atoms, 144 k-points): 19 s on 16 vCPUs (AMD EPYC)."]}}